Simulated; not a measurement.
{"formula": "Tm2Ti2O7", "space_group": "Fd-3m", "property": "point defect", "of": {"defect": "Ti vacancy"}, "method": {"name": "HSE06 supercell at one k-point, with the atoms held where r²SCAN left them after a search in PBEsol, and corrected for its size", "program": "VASP 6.6.1, with our DFT code for the band gap and the permittivities, and pydefect 0.10.1 for the correction"}, "notes": ["Charges from +4 to −4 were calculated, in a supercell of 88 atoms whose images lie 10.0 Å apart. There, at one mean-value k-point, away from Γ, VASP relaxed 65 defect structures with PBEsol, and then, with r²SCAN, the best at each charge that the defect held. A relaxation stops, often at its first step in the second functional, once it is predicted to gain under 4 meV more in the first or 8 meV in the second, and that gain is counted. One that runs out of steps may have up to 50 meV left. The size correction (after Kumagai and Oba) uses a static permittivity of over 200.", "At a charge of −2 or above, the vacancy's holes can bond the anions around it in many ways. So further starting structures brought those anions together, or moved one towards the empty site. The most promising new structures, if any, were also relaxed in r²SCAN, and count where it finds them clearly lower. A still lower one isn't ruled out.", "Only the nearest neighbours are listed, so longer bonds may be left out.", "In such a compound of Ti, HSE06's gap may be too wide as well as too narrow, and the levels' depths err with it.", "The remaining notes are on the crystal's structure and ground state.", "A real form can lie above another if it is made at high pressure or temperature. DFT can also misrank two forms, as r²SCAN puts rutile above anatase, and hcp Co above bcc.", "Tm is calculated as trivalent, with its 4f electrons held in the core, so their moment and levels are left out. Its PAW file is pslibrary's, regenerated with an added f projector that was set by agreement with VASP.", "Tm's empty 4f level may really lie below the conduction band, and narrow the gap.", "The gap in r²SCAN is usually too narrow, unless a real 4f level lies inside it."], "caution": "Some of these results are doubtful; see the notes after them.", "values": {"host_band_gap_eV": 4.41, "stable_charges": null, "transition_levels": [{"charges": "+4/+3", "above_valence_band_eV": null, "below_conduction_band_eV": null}, {"charges": "+3/+1", "above_valence_band_eV": null, "below_conduction_band_eV": null}, {"charges": "+1/0", "above_valence_band_eV": 1.52, "below_conduction_band_eV": 2.89}, {"charges": "0/-4", "above_valence_band_eV": 1.88, "below_conduction_band_eV": 2.53}]}, "structure": {"origin_choice": 2, "cell": {"a": 9.996}, "sites": [["Tm", "16c", 0, 0, 0], ["Ti", "16d", 0.5, 0.5, 0.5], ["O", "8a", 0.125, 0.125, 0.125], ["O", "48f", 0.4176, 0.125, 0.125]], "relaxed_in": "r²SCAN", "starting_structure": "a calculated one from the Materials Project"}, "ground_state": {"method": "r²SCAN", "program": "our DFT code", "energy_above_hull_meV_per_atom": 16, "magnetic_order_without_4f_moments": "none"}, "notes_on_the_results": {"notes": ["VASP then ran HSE06 on ten of the defect's structures and on the perfect cell, with the atoms held. Those are the states that were stable in r²SCAN or might become so, and the hybrid hasn't tested any other charge. The valence-band top is the perfect cell's highest level, moved by r²SCAN's step from its k-point to the true top, and the gap of 4.4 eV is HSE06's by our DFT code. The 4f electrons of Tm are held in the core, so any band edge, level or trapping that they would bring is left out.", "The study in r²SCAN has these doubts. The closed shell at a charge of +2 came out unstable beside a stable open one, from whose structure it wasn't started. So a lower form or spin of it may have been missed, and its energy and levels aren't settled. With the Fermi level at the conduction-band bottom, Tm on Ti's site and a distant vacancy of Tm together may cost less, so there this vacancy may turn into such a pair. The hybrid ran only on its structures, so a level beside a charge of +2 isn't settled here either.", "A hybrid can put a charge's structures and spins in another order than r²SCAN does, and tends to favour bonds between anions. So any other one that r²SCAN had relaxed was to be repeated too, if by r²SCAN's differences of energy it would come within 0.2 eV of being stable in HSE06, or within 0.8 eV where it has more such bonds than r²SCAN's choice. That added two runs, at a charge of +4 and 0. For the charge of +4, a state with one more such bond lies 0.12 eV below the first one that HSE06 ran, and takes its place. r²SCAN had put it 0.39 eV above its own choice.", "As the Fermi level rises through the gap, the defect's charge seems to go from +4 to +3, then +1, then 0, then −4. (+1/0) lies 1.52 eV above the valence-band top and 2.89 eV below the conduction-band bottom. (0/−4) lies 1.88 eV above the valence-band top and 2.53 eV below the conduction-band bottom. It takes more than one electron at once (negative U), and there the charge −1 lies 0.03 eV higher, −2 lies 0.51 eV higher and −3 lies 0.74 eV higher.", "At a charge of −4, its 6 nearest O (at first 1.95 Å away) move about 0.15 Å outwards. At a charge of 0, one O atom nearby moves 1.8 Å, into the empty site, and then has 2 O at 1.44 Å. At a charge of +1, with one unpaired electron and 90% of the atoms' spin on three O, one O atom nearby moves 1.8 Å, into the empty site, and then has 2 O at 1.35 Å. At a charge of +3, with one unpaired electron and 90% of the atoms' spin on two O, one O atom nearby moves 1.7 Å, into the empty site, and then has 2 O at 1.44 Å, while one other O atom moves 1.2 Å, and 5 atoms have between them formed 3 O–O bonds of 1.34 to 1.45 Å. At a charge of +4, one O atom nearby moves 2.6 Å, into the empty site, and then has 2 O at 1.42 to 1.53 Å, while one other O atom moves 1.4 Å away from the site, and 6 atoms have between them formed 4 O–O bonds of 1.42 to 1.53 Å.", "At a charge of +3, HSE06 leaves a force of 1.2 eV/Å, net of any in the perfect cell, on an atom, so that state might gain up to some tenths of an eV by relaxing.", "Where this defect's charge is +4, +3 or +1, an atom has left its site, or a carrier lies some way off, so the defect has no clear centre. The size correction's point charge is then put at whichever of several places, among the defect's parts, makes the correction largest. One point charge describes so extended a defect only roughly, so those energies and their levels are less sure.", "Any figure here that rests on the energy at a charge of +2 or −3 may be only rough. The size correction takes the defect for one point charge, which fits at least one of its states there poorly.", "Separate calculations, on this crystal or similar ones, suggest that, at a charge of −2, −3 or −4, the vacancy may have a lower structure than this search found, in which an atom of another element has left its own site for the empty one. So a level may be off by some tenths of an eV. The values and notes are for the structures that were found, which may persist behind a barrier that wasn't calculated.", "At one or more charges, the potentials at the distant atoms, on which the correction for the supercell's size is aligned, disagree among themselves. So that correction is unusually uncertain there, and the values that it's likeliest to spoil aren't given.", "The remaining notes are on the crystal's structure and ground state.", "The crystal lies 16 meV per atom above another structure of this formula, one from the Materials Project in space group P2_1."], "on_the_method": {"known_error": "This sort of defect wasn't checked systematically, but donors' levels deeper than 0.1 eV were 0.3 eV from measured ones on average, and anion vacancies' 0.5 eV."}}, "run_times": {"this_property": ["Our DFT code, r²SCAN single point (22 atoms, 4×4×4 k-mesh): 8 s on 4 vCPUs (AMD EPYC).", "Our DFT code, HSE06 single point with band energies (22 atoms, 3×3×3 k-mesh, bands at 1 k-point): 32 s on 16 vCPUs (AMD EPYC).", "Our DFT code, r²SCAN single point with band energies (22 atoms, 4×4×4 k-mesh, bands at 4 k-points): 5 s on 4 vCPUs (AMD EPYC).", "Our DFT code, r²SCAN DFPT Γ-point phonons, permittivity and Born charges with their ground state (22 atoms, 4×4×4 k-mesh, 6×6×6 k-mesh for the field's response in a reduced basis): 6.0 min on 16 vCPUs (AMD EPYC).", "pydefect, finite-size charge corrections, 81 runs: 2 to 8 s each on 4 vCPUs, summing to 3.3 min.", "Its runs, timed or not, include those on the perfect crystal, and the semilocal search for the defect's structures."]}}